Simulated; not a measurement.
{"formula": "Np(BH4)4", "space_group": "P4_2/nmc", "property": "relaxed structure and formation energy", "method": {"name": "r²SCAN+rVV10", "program": "dft", "known_error": "On molecular and organic crystals with hydrogen in our tests, none with a Hubbard U, it put 14 formation energies 0.1 eV per atom below their measured enthalpies, and made volumes 5% too small, on average."}, "notes": ["The values with spin–orbit coupling rest on a further run, with no atom moved and the spins started along c. All the others leave it out. With Pa to Cm we haven't tested the coupling's effect on the formation energy against measurement, and it can differ much between functionals and between programs.", "The hull is built from a list of measured and predicted phases of these elements, in the same method. Most of those were relaxed by a learned potential and then loosely by DFT, which in a few left the potential's cell as it was.", "In our tests the cohesive energies of Th to Cm missed by up to 1 eV per atom.", "The formation energy leaves out zero-point energy, which matters with so much hydrogen.", "The cohesive energy is relative to free atoms, and not to free molecules.", "A label such as H1 counts that element's sites, in the structure's order.", "The formation energy is relative to α-Np, α-rhombohedral B and H₂ molecules.", "Our list of phases has no other structure of this formula, so none was compared.", "A partly filled 5f shell has several states in r²SCAN, and a calculation can end in one that is up to 0.1 eV per atom above the lowest, with another gap and another ranking of the magnetic orders.", "The moments on neptunium are the spins alone, without the orbital moment, which opposes the spin and is usually as large or larger. The real moments on neptunium, and their order, may be quite different, or they may vanish.", "Neptunium has no stable isotope, so this crystal is radioactive.", "r²SCAN+rVV10 can choose the wrong magnetic order, or give one to a crystal that really has none."], "caution": "Some of these results are doubtful; see the notes after them.", "structure": {"origin_choice": 2, "cell": {"a": 8.391, "c": 5.905}, "sites": [["Np", "2a", 0.75, 0.25, 0.75], ["B", "8g", 0.25, 0.5154, 0.0009], ["H", "8g", 0.25, 0.0171, 0.2077], ["H", "8g", 0.25, 0.0972, 0.8788], ["H", "16h", 0.1059, 0.6326, 0.5242]], "relaxed_in": "r²SCAN+rVV10", "before_relaxation": {"source": "a measured one from the Crystallography Open Database", "space_group": "P4_2/nmc", "origin_choice": 2, "cell": {"a": 8.559, "c": 6.017}, "sites": [["Np", "2a", 0.75, 0.25, 0.75], ["B", "8g", 0.25, 0.515, 0.017], ["H", "8g", 0.25, 0.01, 0.2], ["H", "8g", 0.25, 0.08, 0.92], ["H", "16h", 0.1, 0.65, 0.49]]}}, "values": {"formation_energy_eV_per_atom": -0.178, "energy_above_hull_meV_per_atom": 51, "cohesive_energy_eV_per_atom": 3.39, "band_gap_eV": 1.6, "gap_is_direct": true, "least_direct_gap_eV": 1.6, "density_g_per_cm3": 2.37, "volume_Å3_per_atom": 9.9, "magnetic_order": "ferromagnetic", "kind_of_order_is_decided_in_this_method": false, "net_moment_μB_per_formula_unit": 3.0, "formation_energy_with_spin_orbit_eV_per_atom": -0.177, "band_gap_with_spin_orbit_eV": 1.53, "dimensions_of_bonding": 0, "is_polar": false, "nearest_neighbours_Å": {"B–H": 1.19, "Np–H": 2.25}, "neighbours": {"Np": "12 H at 2.25 Å [NpH₁₂ cuboctahedron]", "B": "4 H (1 at 1.19 and 3 at 1.25 Å)", "H1": "1 B at 1.25 Å and 1 Np at 2.25 Å", "H2": "1 B at 1.19 Å", "H3": "1 B at 1.25 Å and 1 Np at 2.25 Å"}, "shortest_distances_of_other_pairs_Å": {"Np–B": 2.46}, "lowest_mixture_of_other_formulas": [{"formula": "Np(BH4)3", "space_group": "Fm-3c", "share_of_atoms": 0.677, "formation_energy_eV_per_atom": -0.285, "structure_is_from": "Alexandria"}, {"formula": "H2", "space_group": "I4/mmm", "share_of_atoms": 0.191, "formation_energy_eV_per_atom": -0.004, "structure_is_from": "the Materials Project"}, {"formula": "NpB12H12", "space_group": "P31c", "share_of_atoms": 0.132, "formation_energy_eV_per_atom": -0.267, "structure_is_by_analogy": true}], "energy_above_that_mixture_meV_per_atom": 51}, "measured": ["Measured at an unlisted temperature: a = 8.559 Å and c = 6.017 Å (Banks et al., Journal of the American Chemical Society 102, 620, 1980; COD 4124316). The relaxed volume is 5.7% smaller. In the measured cell, the relaxed fractional coordinates put every atom but H within 0.10 Å of its measured place, and every H within 0.29 Å. A measured place of H is often rough, above all where it was found with X-rays, which hardly see H and put it too near the atom that it is bonded to.", "Measured: density 2.21 g/cm³ (tetragonal).", "Measured: density 2.23 g/cm³."], "notes_on_the_results": {"notes": ["DFT reaches this structure both by itself and after a learned potential has taken the relaxation's first steps. No distortion of lower symmetry was looked for, except any that an order of spins or orbitals brings, so the crystal may be unstable against one.", "Its volume ends 6% smaller than in the measured structure from which it began. The calculation leaves out thermal and zero-point expansion.", "Through its 12 H, Np shares faces with 4 B. Through its 4 H, B shares a face with 1 Np.", "The strongest bonds, judged by their lengths, form separate NpB₄H₁₆ groups, and the shortest contact between those is H–H at 2.55 Å.", "The relaxed crystal is itself among the listed phases, one from the Materials Project, and the Materials Project or the COD lists a sample in its space group.", "The magnetic order is undecided, since the lowest states are too close to rank with confidence.", "A distortion to a lower symmetry strains the crystal by up to 2.1% and shifts atoms by up to 0.06 Å, which is averaged out in the structure that is given.", "The band gap is direct, at M. Both edges of the gap belong to the majority spin. The valence bands are as high at Γ, to within 0.01 eV. r²SCAN puts the filled 5f levels of neptunium too high and the empty ones too low, so the real gap may be much wider than r²SCAN's."]}, "run_times": {"relaxation_and_ground_state": ["The learned potential PET-OMat, first guess at the structure, which DFT may not use (42 atoms): 18 s on 4 vCPUs (AMD EPYC).", "r²SCAN+rVV10 single point, 12 runs: from 12 s (42 atoms, 175 k-points, light settings) to 71 s (84 atoms, 64 k-points, spin-polarised, light settings) on 16 vCPUs (AMD EPYC), summing to 7.0 min.", "r²SCAN+rVV10 relaxation, 8 runs (spin-polarised): from 50 s (42 atoms, 175 k-points, 2 steps) to 6.5 min (84 atoms, 12 k-points, 15 steps) on 16 vCPUs (AMD EPYC), summing to 22 min.", "r²SCAN+rVV10 single point with band energies, 3 runs (42 atoms, spin-polarised): from 20 s (16 k-points, bands at 12 k-points) to 33 s (120 k-points, bands at 33 k-points) on 16 vCPUs (AMD EPYC), summing to 85 s.", "r²SCAN+rVV10+SOC single point with band energies (42 atoms, 16 k-points, bands at 12 k-points): 85 s on 16 vCPUs (AMD EPYC).", "Together these used 8.6 vCPU-hours."]}}